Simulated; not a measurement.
{"formula": "Ba2SrIrO6", "space_group": "Fm-3m", "property": "a calculation that gave no result", "of": {"calculation": "magnetocrystalline anisotropy", "settings": {"functional": "r2SCAN", "self-consistent": false}}, "method": {"name": "magnetocrystalline anisotropy, for the crystal as relaxed in r²SCAN", "program": "dft"}, "notes": ["The remaining notes are on the crystal's structure and ground state.", "A real form can lie above another if it is made at high pressure or temperature. DFT can also misrank two forms, as r²SCAN puts rutile above anatase, and hcp Co above bcc.", "The magnetic orders were compared without spin–orbit coupling, which is strong on Ir, and can change which is lowest.", "r²SCAN can choose the wrong magnetic order, or give one to a crystal that really has none."], "caution": "The crystal's structure or ground state is in some doubt; see the notes after the results.", "structure": {"cell": {"a": 8.567}, "sites": [["Ba", "8c", 0.25, 0.25, 0.25], ["Sr", "4a", 0, 0, 0], ["Ir", "4b", 0.5, 0.5, 0.5], ["O", "24e", 0.2758, 0, 0]], "relaxed_in": "r²SCAN", "starting_structure": "a measured one from the Crystallography Open Database"}, "ground_state": {"method": "r²SCAN", "program": "dft", "energy_above_hull_meV_per_atom": 10, "magnetic_order": "antiferromagnetic", "kind_of_order_is_decided_in_this_method": false}, "notes_on_the_results": {"notes": ["The anisotropy is not settled, since second variation couldn't be solved, and self-consistent runs alone aren't made for an order of so low a symmetry. The finest k-mesh has 75 points, with a smearing of 0.05 eV.", "The remaining notes are on the crystal's structure and ground state.", "The crystal's relaxation began in space group R-3m with 10 atoms in the primitive cell, and ended within 0.03 Å of the higher symmetry of space group Fm-3m.", "The crystal lies 10 meV per atom above another structure of this formula, one from our own calculations in space group C2/m.", "The magnetic order is undecided, since the states that were compared may fill their orbitals differently.", "Without a U, the gap in r²SCAN of a compound with moments on an open d shell can be several times too narrow."]}, "run_times": {"this_calculation": ["r²SCAN single point with force-theorem magnetic anisotropy, stopped by an error (20 atoms, 75 k-points, spin-polarised): 31 s on 16 vCPUs (AMD EPYC).", "r²SCAN single point (20 atoms, 75 k-points, spin-polarised): 12 s on 16 vCPUs (AMD EPYC).", "pymatgen, Ewald sums of magnetic dipoles: 1 s on 4 vCPUs (AMD EPYC).", "Together these used 12 vCPU-minutes."]}}